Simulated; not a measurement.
{"formula": "Y2RhCu2", "space_group": "C2/m", "property": "optical response and colour of a metal", "method": {"name": "r²SCAN", "program": "dft", "known_error": "In our tests on 21 metals, its reflectance near 633 nm missed the measured one by 4 percentage points in the median, but by 19 to 28 in copper, TiN and AuAl₂, and in an earlier test by 38 in VN."}, "notes": ["The spectrum is that of independent particles, without local fields or spin–orbit coupling. The free electrons' damping isn't calculated, but taken as 0.1 eV. The transitions between bands are smeared by 0.1 eV, and their lifetimes, which would smooth peaks and dips, are left out.", "A reflectance is a flat surface's at normal incidence, and the colour is that of its mirror reflection in daylight. They and ε are means over polarisations. The film is free-standing and has that mean ε, and the sunlight is AM1.5G. The sphere is far smaller than the wavelength, and a value for a range is a mean over photon energy.", "r²SCAN puts the filled d bands of Cu too high, so any transitions from them begin too low, in a true metal by some tenths of an eV.", "The lowest plasmon is taken as the first energy at which ε₁ rises through zero with an ε₂ under 2, or under 5 if that zero is sharp. The strongest peak of energy loss can lie far higher. Over 8 eV ε₁ often grazes zero, so the plasmon can be many eV wide, and another zero could have counted. Its energy hasn't been tested against measurement."], "structure": {"cell": {"a": 9.956, "b": 3.987, "c": 10.791, "beta": 113.55}, "sites": [["Y", "4i", 0.0166, 0, 0.3419], ["Y", "4i", 0.1966, 0, 0.1221], ["Rh", "4i", 0.2861, 0, 0.6765], ["Cu", "4i", 0.3599, 0, 0.4488], ["Cu", "4i", 0.48, 0, 0.1068]], "relaxed_in": "r²SCAN", "starting_structure": "a calculated one from the Alexandria database"}, "values": {"unscreened_plasma_energy_of_free_electrons_eV": 3.37, "least_unscreened_plasma_energy_over_polarisations_eV": 2.8, "polarisation_of_plasmon_and_onset": "in the direction in which the crystal conducts best", "lowest_plasmon_eV": 12.54, "interband_onset_eV": null, "reflectance_percent": {"450 nm": 52, "550 nm": 53, "633 nm": 55, "650 nm": 56}, "permittivity_at_633_nm": {"ε1": -3.0, "ε2": 18}, "interband_ε2": {"0.5 eV": 73, "0.75 eV": 47, "1 eV": 31, "1.25 eV": 25, "1.5 eV": 24, "2 eV": 18, "3 eV": 12, "5 eV": 5.7}, "plasmonic_quality_−ε1/ε2_at_633_nm": 0.17, "colour_CIELAB": {"L*": 78, "a*": 1, "b*": 1, "C*": 1}, "sunlight_absorbed_by_an_opaque_piece_percent": 41, "daylight_through_a_10_nm_film_percent": 26, "width_of_hyperbolic_range_eV": 0.0, "absorption_of_a_small_sphere_in_water_um2_per_um3": {"400 to 700 nm": 18, "700 to 1350 nm": 5.7}, "mean_interband_ε2_from_800_to_2500_nm": 37}, "ground_state": {"method": "r²SCAN", "program": "dft", "energy_above_hull_meV_per_atom": 60, "magnetic_order": "none"}, "notes_on_the_results": {"notes": ["The free electrons' plasma energy is 3.37 eV (3.9 along b, 3.3 perpendicular to the ab plane and 2.8 along a). The plasmon is given for light polarised in the direction in which the crystal conducts best. That polarisation's ε₁ first rises through zero at 1.41 eV, but with an ε₂ of 24 that is too damped to count as a plasmon. The lowest zero that is sharp, or has little loss, is the plasmon at 12.54 eV.", "For light polarised in the direction in which the crystal conducts best, the ε₂ of the transitions between bands is already over 1 at 0.3 eV, the lowest energy that is looked at, so no onset is given. A clear window, in which it stays under 1 just above the plasmon, is looked for only where the plasmon lies under 5 eV.", "At 633 nm, by axis, ε is −5.6 + 20i along b, −4.3 + 17i at 46° from c and 0.88 + 17i at 22° from a. Depending on the polarisation, the reflectance runs from 50 to 60%, a contrast of 10 points.", "The absorption of a small sphere of it in water has no strong, clear peak between 0.5 and 5 eV, but rises to 89 μm² per μm³ by 5 eV. The sphere's plasmon needs ε₁ near −3.5 and a small ε₂.", "From 1.90 eV to 2.59 eV, ε₁ is negative for one polarisation and positive for another, and that is the widest of several such stretches. But to count as hyperbolic it has to be larger in size than ε₂ in both, and no such range is 0.05 eV wide. Within that stretch it comes nearest at 2.16 eV, where ε is −4.2 + 15i at 47° from c and 2.4 + 17i at 23° from a."]}, "run_times": {"this_property": ["r²SCAN single point with independent-particle optics (10 atoms, 405 k-points, 166 bands, k·p interpolation between the k-points): 76 s on 16 vCPUs (Intel Xeon)."]}}